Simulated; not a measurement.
{"formula": "(NH4)2PO3F·H2O", "space_group": "P2_1/c", "property": "electric field gradients and quadrupole couplings", "method": {"name": "r²SCAN+rVV10", "program": "dft", "known_error": "In our tests on 74 crystals, 83 quadrupole couplings of various elements lay typically 10% from the measured ones, and within 25% four times in five, though small ones can be far off."}, "notes": ["The gradients are for atoms at rest. Vzz is the tensor's principal value of largest size. A coupling is the size of eQVzz/h, for the isotope's tabulated quadrupole moment Q (Stone, IAEA, INDC(NDS)-0833, 2021). A site's number counts its element's sites in the structure's order.", "Our tests had no ²H, and no ¹⁴N in a molecule. Where water or a CH₃, NH₃ or NH₄ group turns, a measured coupling is an average, and can be far smaller.", "The remaining notes are on the crystal's structure and ground state.", "In a crystal of molecules, the gap in r²SCAN+rVV10 was typically 35 to 45% narrower than by G₀W₀ in our tests."], "caution": "Some of these results are doubtful; see the notes after them.", "values": {"sites": {"N1": {"Vzz_1e21_V_per_m2": 0.24, "asymmetry": 0.41, "Vzz_axis": "at 20° to the line to its nearest atom, an H", "isotope": "14N", "quadrupole_coupling_size_MHz": 0.12, "highest_NQR_line_MHz": 0.102}, "N2": {"Vzz_1e21_V_per_m2": -0.37, "asymmetry": 0.9, "Vzz_axis": "at 75° to the line to its nearest atom, an H", "isotope": "14N", "quadrupole_coupling_size_MHz": 0.183, "highest_NQR_line_MHz": 0.179}, "H1": {"Vzz_1e21_V_per_m2": 2.57, "asymmetry": 0.03, "isotope": "2H", "quadrupole_coupling_size_MHz": 0.178, "highest_NQR_line_MHz": 0.134}, "H2": {"Vzz_1e21_V_per_m2": 2.64, "asymmetry": 0.0, "isotope": "2H", "quadrupole_coupling_size_MHz": 0.183, "highest_NQR_line_MHz": 0.137}, "H3": {"Vzz_1e21_V_per_m2": 2.64, "asymmetry": 0.02, "isotope": "2H", "quadrupole_coupling_size_MHz": 0.182, "highest_NQR_line_MHz": 0.138}, "H4": {"Vzz_1e21_V_per_m2": 2.5, "asymmetry": 0.03, "isotope": "2H", "quadrupole_coupling_size_MHz": 0.173, "highest_NQR_line_MHz": 0.131}, "H5": {"Vzz_1e21_V_per_m2": 2.8, "asymmetry": 0.01, "isotope": "2H", "quadrupole_coupling_size_MHz": 0.193, "highest_NQR_line_MHz": 0.146}, "H6": {"Vzz_1e21_V_per_m2": 2.49, "asymmetry": 0.02, "isotope": "2H", "quadrupole_coupling_size_MHz": 0.172, "highest_NQR_line_MHz": 0.13}, "H7": {"Vzz_1e21_V_per_m2": 3.45, "asymmetry": 0.13, "isotope": "2H", "quadrupole_coupling_size_MHz": 0.238, "highest_NQR_line_MHz": 0.186}, "H8": {"Vzz_1e21_V_per_m2": 2.64, "asymmetry": 0.02, "isotope": "2H", "quadrupole_coupling_size_MHz": 0.182, "highest_NQR_line_MHz": 0.138}, "H9": {"Vzz_1e21_V_per_m2": 2.55, "asymmetry": 0.01, "isotope": "2H", "quadrupole_coupling_size_MHz": 0.176, "highest_NQR_line_MHz": 0.133}, "H10": {"Vzz_1e21_V_per_m2": 3.55, "asymmetry": 0.13, "isotope": "2H", "quadrupole_coupling_size_MHz": 0.245, "highest_NQR_line_MHz": 0.192}, "P": {"Vzz_1e21_V_per_m2": 8.23, "asymmetry": 0.05}, "O1": {"Vzz_1e21_V_per_m2": 7.95, "asymmetry": 0.4, "isotope": "17O", "quadrupole_coupling_size_MHz": 4.92, "highest_NQR_line_MHz": 1.43}, "O2": {"Vzz_1e21_V_per_m2": 8.01, "asymmetry": 0.22, "isotope": "17O", "quadrupole_coupling_size_MHz": 4.96, "highest_NQR_line_MHz": 1.47}, "O3": {"Vzz_1e21_V_per_m2": -13.5, "asymmetry": 0.79, "isotope": "17O", "quadrupole_coupling_size_MHz": 8.37, "highest_NQR_line_MHz": 2.29}, "O4": {"Vzz_1e21_V_per_m2": 7.76, "asymmetry": 0.2, "isotope": "17O", "quadrupole_coupling_size_MHz": 4.81, "highest_NQR_line_MHz": 1.43}, "F": {"Vzz_1e21_V_per_m2": 16.1, "asymmetry": 0.01}}}, "structure": {"cell": {"a": 6.194, "b": 8.168, "c": 12.648, "beta": 99.34}, "sites": [["N", "4e", 0.1796, 0.1824, 0.3551], ["N", "4e", 0.2139, 0.6796, 0.402], ["H", "4e", 0.0412, 0.1119, 0.3305], ["H", "4e", 0.0557, 0.7155, 0.4072], ["H", "4e", 0.1734, 0.2115, 0.8101], ["H", "4e", 0.1931, 0.2092, 0.4362], ["H", "4e", 0.2128, 0.5893, 0.345], ["H", "4e", 0.2877, 0.6378, 0.4767], ["H", "4e", 0.3351, 0.068, 0.0941], ["H", "4e", 0.3099, 0.1089, 0.3433], ["H", "4e", 0.3013, 0.7221, 0.8787], ["H", "4e", 0.399, 0.5693, 0.6777], ["P", "4e", 0.2984, 0.0803, 0.6379], ["O", "4e", 0.1569, 0.0362, 0.7209], ["O", "4e", 0.2234, 0.2342, 0.5755], ["O", "4e", 0.3839, 0.5461, 0.6011], ["O", "4e", 0.4582, 0.5731, 0.8217], ["F", "4e", 0.2537, 0.5626, 0.0509]], "relaxed_in": "r²SCAN+rVV10", "starting_structure": "a calculated one from the Materials Project"}, "ground_state": {"method": "r²SCAN+rVV10", "program": "dft", "energy_above_hull_meV_per_atom": 11, "magnetic_order": "none"}, "notes_on_the_results": {"notes": ["By Löwdin's projections, N1's p orbital along the axis of Vzz holds 1.41 electrons, and the two across it 1.42 each on average; N2's p orbital along the axis of Vzz holds 1.43 electrons, and the two across it 1.41 each on average. These counts move charge from anions to cations, so they compare only between sites with like neighbours, and to about 0.03 electron. In our tests an imbalance of under 0.2 electron followed the gradient poorly.", "Where the asymmetry is near 1, Vzz's sign and axis say little."]}, "run_times": {"this_property": ["r²SCAN+rVV10 single point with electric field gradients (72 atoms, 72 k-points): 32 s on 16 vCPUs (Intel Xeon).", "r²SCAN+rVV10 single point (72 atoms, 72 k-points): 50 s on 16 vCPUs (Intel Xeon).", "Together these used 22 vCPU-minutes."]}}